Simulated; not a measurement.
{"material": "amorphous SiO₂/largely crystalline HfO₂ with an oxide layer of 75% Sc and 25% Bi", "family": "dipole layers between amorphous silica and largely crystalline hafnia", "design": {"dopant": "Bi", "codopant": "Sc", "share": 75}, "added_cations_1e14_per_cm2": {"Bi": 1.81, "Sc": 5.44}, "method": "Learned potentials made this structure. NEP89 quenched the two films, and PET-MAD relaxed them, and then, with every mass set to 25 u, melted the middle of the stack at 5000 K, held it at 3200 K for 4.5 ps, cooled it to 1400 K in 9 ps and then to 100 K, and relaxed it. r²SCAN at 500 eV (PAW, Γ point, dipole correction) then relaxed it for up to 12 steps, towards 0.12 eV/Å. Atoms tagged 0 stayed where the potentials put them, and those tagged 2 moved as one body. The undoped stacks' and crystalline oxides' values were calculated beforehand in the DFT code, with the same PAW files. A threshold shift is the vacuum step of a blank, which is the same stack with a layer of HfO₂, less this stack's.", "check_against_measurements": "This method missed its check: for six elements, differences between mean shifts were 0.32 V off, where 0.25 was allowed and predicting no change gives 0.44. That supports a large change's direction, and not its size. The other quantities are unchecked. No measured shift was compared for Bi. Measured with Sc alone, in other stacks: −0.05 V for a whole film of its oxide, with fixed charge taken out (Adachi et al., ECS Transactions 11(4), 157, 2007).", "limits": "There is no silicon channel, gate metal or fixed charge, and the layer was put at the interface by hand. The potentials have no explicit long-range electrostatics. PET-MAD's energies favour large dipoles more than r²SCAN's do, so it probably exaggerates differences between layers. The slab's free faces can set its gap. The melt's height is fixed by an assumed volume for each oxide, which the added thickness mostly repeats.", "note": "This is one small glass. Its step scatters from glass to glass by 0.6 to 1.2 V, depending on the layer, so only the mean of many is a prediction. A state's shares are as the DFT code divides it among the atoms, and another division would give other shares.", "zero_of_the_shifts": "The blank only adds HfO₂ to HfO₂, which should shift nothing, yet its vacuum step lies 0.26 ± 0.05 V from that of the stack with no layer, for an unknown cause. So the zero of these shifts is unsure by about that much, and those from the blank were mostly more negative than the measured ones.", "threshold_shift_of_all_cells_V": {"mean": -0.292, "standard_error": 0.066, "cells": 126, "mean_from_the_stack_with_no_layer": -0.022}, "r2SCAN": {"vacuum_step_hafnia_less_silica_eV": -2.253, "slab_gap_eV": 3.837, "highest_filled_state_shares": {"O": 0.94, "Si": 0.03, "Hf": 0.0, "Sc": 0.02, "Bi": 0.0}, "lowest_empty_state_shares": {"O": 0.4, "Si": 0.0, "Hf": 0.55, "Sc": 0.04, "Bi": 0.01}, "threshold_shift_V": 0.963, "largest_force_left_eV_per_angstrom": 0.11, "dopants": {"Bi": {"effective_coordination_number": 3.98, "oxygen_bond_angstrom": 2.248, "share_of_its_oxygens_on_Si": 0.6, "share_of_its_oxygens_on_Hf": 0.4}, "Sc": {"effective_coordination_number": 4.92, "oxygen_bond_angstrom": 2.077, "share_of_its_oxygens_on_Si": 0.5, "share_of_its_oxygens_on_Hf": 0.58}}, "Si_O_Si_bridges": 39, "oxygens_on_one_Si": 20, "O_O_bonds": 0}, "structure_from_the_learned_potentials": {"cell_angstrom": [10.5, 10.5, 29.0], "elements": "O Si O Si O O O Si Si Si Si O O O O O O O Si O O O O O O O O Si Si O O O Si Si Si Si O O O O O Si O Si Si O O Si O O O Si Si Si O O Si O O O O O O O O O O Si Si O O Si O O O Hf Hf O O O O Hf Hf O O Hf O O O Hf Hf O Hf O O O O O O Hf Hf Hf O Hf Hf O O O O O O O O O Hf Hf Hf O O O O Hf Hf O O O Hf O O Hf O Hf Hf O Hf O O O O Hf O O O O O Sc O O Sc O O Sc Bi Sc O O O O Bi Sc O O O Sc", "tags": "00011100100010000111001100100010110000110000111000011111110011111011111012211122112222122111112111222211121111111112222122222211112121212212222211111111111111111111", "positions_angstrom": [[5.39, 8.342, 5.805], [2.246, 3.444, 5.889], [2.34, 6.485, 7.873], [3.577, 9.039, 10.829], [8.992, 5.352, 10.542], [5.305, 1.185, 15.498], [1.194, 2.421, 5.172], [0.856, 8.887, 6.388], [8.956, 4.118, 9.47], [4.861, 2.137, 6.504], [2.404, 6.354, 6.244], [0.125, 1.775, 7.497], [9.589, 9.32, 10.488], [1.341, 10.381, 5.95], [5.27, 7.155, 8.121], [6.27, 3.005, 6.516], [5.158, 4.375, 8.364], [3.654, 2.918, 10.402], [2.654, 1.657, 10.802], [2.538, 7.654, 16.591], [3.773, 2.955, 5.597], [7.704, 4.504, 8.4], [8.051, 8.54, 12.55], [0.336, 8.367, 15.65], [3.962, 6.274, 5.875], [1.108, 8.76, 7.985], [2.614, 8.198, 9.847], [6.443, 4.4, 7.368], [5.823, 9.786, 6.419], [7.312, 9.922, 5.83], [7.522, 0.332, 10.288], [1.628, 7.661, 5.649], [3.108, 6.356, 15.72], [7.322, 1.877, 10.732], [0.986, 2.712, 8.477], [5.941, 8.342, 8.976], [6.418, 5.698, 6.376], [5.719, 9.681, 8.048], [3.363, 0.183, 10.74], [10.316, 7.286, 12.102], [4.353, 1.982, 8.055], [0.433, 1.247, 5.993], [5.031, 0.62, 5.945], [8.786, 10.09, 6.383], [9.59, 8.788, 12.027], [5.095, 8.629, 10.348], [3.116, 8.53, 12.278], [1.553, 7.498, 8.887], [9.752, 8.802, 6.12], [9.444, 0.815, 5.531], [1.853, 4.984, 5.554], [1.674, 9.268, 16.235], [10.404, 5.991, 11.046], [8.937, 4.923, 16.299], [0.166, 9.602, 12.963], [0.6, 0.265, 16.003], [7.252, 9.126, 13.866], [6.124, 2.512, 9.894], [0.121, 3.906, 9.124], [8.699, 10.322, 7.998], [7.523, 8.32, 9.296], [4.698, 6.776, 15.582], [2.974, 4.895, 16.531], [0.462, 6.68, 9.691], [1.517, 1.747, 9.654], [2.088, 3.343, 7.488], [0.802, 4.921, 11.816], [8.364, 9.724, 9.477], [4.773, 3.012, 9.222], [8.619, 2.73, 10.232], [7.016, 2.0, 12.295], [5.295, 6.881, 6.519], [8.835, 9.397, 17.858], [7.857, 0.559, 23.824], [7.529, 9.309, 22.011], [5.073, 5.978, 19.671], [7.477, 3.935, 18.561], [3.387, 5.008, 19.404], [10.298, 0.564, 23.773], [5.0, 9.316, 21.815], [2.009, 1.886, 12.299], [2.021, 4.166, 18.304], [1.166, 4.059, 22.3], [2.606, 4.058, 23.826], [5.047, 7.564, 23.773], [9.003, 5.809, 23.4], [5.995, 4.038, 20.11], [7.857, 4.059, 23.828], [2.28, 2.309, 22.012], [10.121, 2.283, 19.763], [9.202, 9.491, 15.908], [7.651, 3.848, 16.442], [6.248, 5.545, 15.891], [8.91, 0.475, 19.838], [2.607, 0.558, 23.826], [10.304, 4.171, 15.945], [2.4, 9.494, 14.678], [0.936, 0.617, 20.116], [7.529, 2.31, 22.013], [3.751, 5.808, 23.401], [3.752, 9.308, 23.4], [6.416, 4.061, 22.301], [8.159, 5.894, 15.276], [9.936, 5.867, 19.703], [10.019, 9.21, 19.631], [2.279, 9.309, 22.011], [6.253, 0.57, 20.125], [6.199, 7.628, 20.201], [10.387, 2.137, 14.216], [0.94, 3.942, 20.11], [8.422, 0.911, 16.349], [3.531, 2.535, 18.064], [6.245, 2.254, 18.19], [8.832, 2.391, 18.212], [4.909, 2.109, 19.667], [1.166, 0.559, 22.3], [9.003, 2.31, 23.401], [10.298, 4.064, 23.77], [10.252, 2.316, 21.816], [0.948, 7.601, 20.217], [7.858, 7.559, 23.825], [1.167, 7.559, 22.298], [9.002, 9.309, 23.4], [2.607, 7.558, 23.824], [10.251, 9.318, 21.814], [10.25, 5.818, 21.815], [5.128, 9.29, 19.59], [0.917, 5.839, 18.251], [1.115, 9.239, 18.096], [7.617, 0.579, 18.258], [2.279, 5.808, 22.011], [4.097, 2.701, 16.026], [6.416, 7.559, 22.3], [2.3, 6.29, 14.33], [6.416, 0.559, 22.299], [8.833, 4.11, 20.064], [7.529, 5.808, 22.014], [10.298, 7.564, 23.771], [3.938, 7.701, 19.162], [3.752, 2.308, 23.402], [5.002, 2.315, 21.817], [5.047, 4.063, 23.773], [5.048, 0.561, 23.772], [5.0, 5.818, 21.816], [3.756, 0.396, 19.649], [10.143, 2.099, 16.312], [3.055, 10.163, 16.893], [8.137, 0.01, 14.069], [2.169, 0.646, 18.442], [8.877, 5.429, 17.87], [5.283, 4.013, 15.141], [1.677, 8.021, 13.432], [7.262, 1.92, 14.384], [2.068, 7.451, 18.59], [6.058, 5.479, 17.91], [7.699, 8.377, 15.25], [0.912, 2.337, 18.027], [5.916, 9.796, 17.774], [1.273, 3.808, 13.613], [4.8, 9.749, 15.788], [2.553, 2.231, 14.991], [8.967, 7.546, 19.79], [5.679, 9.35, 14.0], [1.312, 0.698, 13.921]]}, "structure_after_r2SCAN": {"cell_angstrom": [10.5, 10.5, 29.0], "elements": "O Si O Si O O O Si Si Si Si O O O O O O O Si O O O O O O O O Si Si O O O Si Si Si Si O O O O O Si O Si Si O O Si O O O Si Si Si O O Si O O O O O O O O O O Si Si O O Si O O O Hf Hf O O O O Hf Hf O O Hf O O O Hf Hf O Hf O O O O O O Hf Hf Hf O Hf Hf O O O O O O O O O Hf Hf Hf O O O O Hf Hf O O O Hf O O Hf O Hf Hf O Hf O O O O Hf O O O O O Sc O O Sc O O Sc Bi Sc O O O O Bi Sc O O O Sc", "tags": "00011100100010000111001100100010110000110000111000011111110011111011111012211122112222122111112111222211121111111112222122222211112121212212222211111111111111111111", "positions_angstrom": [[5.39, 8.342, 5.805], [2.246, 3.444, 5.889], [2.34, 6.485, 7.873], [3.613, 9.062, 10.759], [9.009, 5.359, 10.559], [5.898, 1.449, 15.357], [1.194, 2.421, 5.172], [0.856, 8.887, 6.388], [8.965, 4.13, 9.472], [4.861, 2.137, 6.504], [2.404, 6.354, 6.244], [0.125, 1.775, 7.497], [9.689, 9.315, 10.432], [1.341, 10.381, 5.95], [5.27, 7.155, 8.121], [6.27, 3.005, 6.516], [5.158, 4.375, 8.364], [3.729, 2.957, 10.374], [2.77, 1.661, 10.7], [3.122, 7.796, 16.358], [3.773, 2.955, 5.597], [7.704, 4.504, 8.4], [8.24, 8.564, 12.522], [0.78, 8.477, 15.568], [3.962, 6.274, 5.875], [1.108, 8.76, 7.985], [2.626, 8.189, 9.837], [6.443, 4.4, 7.368], [5.823, 9.786, 6.419], [7.312, 9.922, 5.83], [7.605, 0.31, 10.333], [1.628, 7.661, 5.649], [3.68, 6.51, 15.455], [7.358, 1.863, 10.705], [0.986, 2.712, 8.477], [5.941, 8.342, 8.976], [6.418, 5.698, 6.376], [5.719, 9.681, 8.048], [3.457, 0.195, 10.577], [10.456, 7.304, 12.074], [4.353, 1.982, 8.055], [0.433, 1.247, 5.993], [5.031, 0.62, 5.945], [8.786, 10.09, 6.383], [9.766, 8.813, 11.978], [5.125, 8.605, 10.35], [3.171, 8.636, 12.223], [1.553, 7.498, 8.887], [9.752, 8.802, 6.12], [9.444, 0.815, 5.531], [1.853, 4.984, 5.554], [2.157, 9.426, 16.09], [10.441, 5.986, 11.041], [9.628, 5.197, 16.032], [0.304, 9.63, 12.959], [1.071, 0.405, 15.882], [7.515, 9.291, 13.784], [6.182, 2.448, 9.807], [0.121, 3.906, 9.124], [8.699, 10.322, 7.998], [7.532, 8.325, 9.298], [5.265, 6.886, 15.294], [3.604, 5.029, 16.261], [0.466, 6.657, 9.67], [1.56, 1.767, 9.642], [2.088, 3.343, 7.488], [0.812, 4.897, 11.808], [8.408, 9.707, 9.475], [4.83, 3.004, 9.195], [8.648, 2.742, 10.245], [6.989, 2.026, 12.253], [5.295, 6.881, 6.519], [9.464, 9.608, 17.651], [8.599, 0.804, 23.574], [8.271, 9.554, 21.761], [5.791, 6.241, 19.396], [8.173, 4.19, 18.292], [4.037, 5.414, 19.068], [11.04, 0.809, 23.524], [5.742, 9.56, 21.565], [2.241, 1.906, 12.216], [2.688, 4.386, 18.063], [1.909, 4.304, 22.05], [3.348, 4.302, 23.576], [5.789, 7.808, 23.523], [9.745, 6.054, 23.15], [6.694, 4.302, 19.851], [8.599, 4.304, 23.579], [3.022, 2.554, 21.762], [10.825, 2.51, 19.519], [9.648, 9.649, 15.668], [8.35, 4.116, 16.188], [6.913, 5.81, 15.604], [9.646, 0.713, 19.613], [3.349, 0.803, 23.576], [10.983, 4.405, 15.686], [2.696, 9.62, 14.498], [1.67, 0.856, 19.875], [8.271, 2.555, 21.763], [4.494, 6.053, 23.151], [4.494, 9.552, 23.15], [7.159, 4.305, 22.051], [8.865, 6.175, 15.006], [10.641, 6.093, 19.453], [10.72, 9.424, 19.382], [3.021, 9.554, 21.762], [6.98, 0.822, 19.899], [6.921, 7.867, 19.955], [10.832, 2.288, 14.104], [1.677, 4.169, 19.882], [8.979, 1.096, 16.14], [4.212, 2.783, 17.855], [6.948, 2.501, 17.963], [9.507, 2.616, 17.983], [5.628, 2.349, 19.419], [1.908, 0.804, 22.051], [9.745, 2.554, 23.152], [11.04, 4.309, 23.52], [10.994, 2.561, 21.566], [1.669, 7.824, 19.972], [8.6, 7.804, 23.576], [1.909, 7.804, 22.048], [9.744, 9.554, 23.15], [3.349, 7.802, 23.574], [10.993, 9.563, 21.564], [10.992, 6.063, 21.565], [5.827, 9.532, 19.386], [1.58, 6.041, 17.993], [1.777, 9.4, 17.881], [8.302, 0.811, 18.064], [3.021, 6.052, 21.762], [4.656, 2.982, 15.773], [7.158, 7.804, 22.05], [2.751, 6.393, 14.153], [7.158, 0.803, 22.05], [9.539, 4.344, 19.809], [8.272, 6.053, 21.764], [11.04, 7.809, 23.521], [4.678, 7.987, 18.875], [4.494, 2.553, 23.152], [5.744, 2.56, 21.568], [5.789, 4.308, 23.523], [5.79, 0.805, 23.522], [5.742, 6.062, 21.566], [4.473, 0.641, 19.391], [10.696, 2.287, 16.138], [3.63, 10.335, 16.637], [8.448, 0.144, 13.922], [2.866, 0.884, 18.196], [9.573, 5.679, 17.616], [5.973, 4.216, 14.922], [1.828, 8.074, 13.446], [7.729, 2.146, 14.196], [2.808, 7.596, 18.372], [6.745, 5.739, 17.635], [7.939, 8.602, 15.232], [1.578, 2.558, 17.79], [6.588, 10.062, 17.586], [1.7, 3.919, 13.49], [5.442, 10.006, 15.741], [3.089, 2.381, 14.851], [9.679, 7.77, 19.579], [5.95, 9.54, 13.886], [1.712, 0.761, 13.786]]}, "run_times": ["melt and quench of 2 cells with the learned potential PET-MAD, 64 runs (164 atoms): 3,296 to 5,388 s each on 4 vCPUs (AMD EPYC).", "r²SCAN relaxation, 126 runs (164 atoms): 92 to 1,962 s each on 16 vCPUs (AMD EPYC, Intel Xeon).", "HSE06 single point, 4 runs (164 atoms): 405 to 858 s each on 16 vCPUs (AMD EPYC, Intel Xeon)."]}